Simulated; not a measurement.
{"formula": "Mg4RhIrSn2", "space_group": "P-6m2", "property": "optical response and colour of a metal", "method": {"name": "r²SCAN", "program": "dft", "known_error": "In our tests on 21 metals, its reflectance near 633 nm missed the measured one by 4 percentage points in the median, but by 19 to 28 in copper, TiN and AuAl₂, and in an earlier test by 38 in VN."}, "notes": ["The spectrum is that of independent particles, without local fields or spin–orbit coupling. The free electrons' damping isn't calculated, but taken as 0.1 eV. The transitions between bands are smeared by 0.1 eV, and their lifetimes, which would smooth peaks and dips, are left out.", "A reflectance is a flat surface's at normal incidence, and the colour is that of its mirror reflection in daylight. They and ε are means over polarisations. The film is free-standing and has that mean ε, and the sunlight is AM1.5G. The sphere is far smaller than the wavelength, and a value for a range is a mean over photon energy.", "The lowest plasmon is taken as the first energy at which ε₁ rises through zero with an ε₂ under 2, or under 5 if that zero is sharp. The strongest peak of energy loss can lie far higher. Over 8 eV ε₁ often grazes zero, so the plasmon can be many eV wide, and another zero could have counted. Its energy hasn't been tested against measurement."], "values": {"unscreened_plasma_energy_of_free_electrons_eV": 4.95, "least_unscreened_plasma_energy_over_polarisations_eV": 2.42, "polarisation_of_plasmon_and_onset": "across c", "lowest_plasmon_eV": 14.05, "interband_onset_eV": null, "reflectance_percent": {"450 nm": 40, "550 nm": 48, "633 nm": 55, "650 nm": 54}, "permittivity_at_633_nm": {"ε1": -1.9, "ε2": 16}, "interband_ε2": {"0.5 eV": 22, "0.75 eV": 20, "1 eV": 15, "1.25 eV": 12, "1.5 eV": 13, "2 eV": 14, "3 eV": 7.8, "5 eV": 7.7}, "plasmonic_quality_−ε1/ε2_at_633_nm": 0.12, "colour_CIELAB": {"L*": 75, "a*": 3, "b*": 9, "C*": 9}, "sunlight_absorbed_by_an_opaque_piece_percent": 47, "daylight_through_a_10_nm_film_percent": 37, "width_of_hyperbolic_range_eV": 0.26, "absorption_of_a_small_sphere_in_water_um2_per_um3": {"400 to 700 nm": 20, "700 to 1350 nm": 5.6}, "mean_interband_ε2_from_800_to_2500_nm": 16}, "structure": {"cell": {"a": 4.531, "c": 8.628}, "sites": [["Mg", "2g", 0, 0, 0.327], ["Mg", "2h", "1/3", "2/3", 0.1745], ["Rh", "1a", 0, 0, 0], ["Ir", "1d", "1/3", "2/3", 0.5], ["Sn", "1e", "2/3", "1/3", 0], ["Sn", "1f", "2/3", "1/3", 0.5]], "relaxed_in": "r²SCAN", "starting_structure": "a calculated one from the Open Quantum Materials Database"}, "ground_state": {"method": "r²SCAN", "program": "dft", "energy_above_hull_meV_per_atom": 0, "magnetic_order": "none"}, "notes_on_the_results": {"notes": ["The free electrons' plasma energy is 4.95 eV (5.8 across c and 2.4 along c). The plasmon is given for light polarised across c, where the crystal conducts best. That polarisation's ε₁ first rises through zero at 3.10 eV, but with an ε₂ of 7.8 that is too damped to count as a plasmon. The lowest zero that is sharp, or has little loss, is the plasmon at 14.05 eV.", "Up to 8 eV, the mean ε₂ of the transitions between bands has local peaks of 16 at 1.8 eV and 13 at 3.8 eV. For light polarised across c, the ε₂ of the transitions between bands is already over 1 at 0.3 eV, the lowest energy that is looked at, so no onset is given. A clear window, in which it stays under 1 just above the plasmon, is looked for only where the plasmon lies under 5 eV.", "At 633 nm, by axis, ε is −6.4 + 15i across c and 7.2 + 16i along c. Depending on the polarisation, it reflects 59% across c and 45% along c, a contrast of 14 points.", "The absorption of a small sphere of it in water has no strong, clear peak between 0.5 and 5 eV, but rises to 61 μm² per μm³ by 5 eV. The sphere's plasmon needs ε₁ near −3.5 and a small ε₂.", "From 0.86 eV to 1.12 eV the crystal is hyperbolic: ε₁ is negative for one polarisation and positive for another, and in both larger in size than ε₂. The loss matters least at 0.90 eV, where ε is −33 + 27i across c and 6.7 + 5.6i along c. Its lower end is set by the positive ε₁, and just beyond it ε is 5.7 + 6.0i along c. Its upper end is set by the negative ε₁, and just beyond it ε is −19 + 19i across c."]}, "run_times": {"this_property": ["r²SCAN single point with independent-particle optics (8 atoms, 500 k-points, 55 empty bands, k·p interpolation between the k-points): 26 min on 4 vCPUs (AMD EPYC)."]}}